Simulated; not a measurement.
{"formula": "Ir2Zn", "space_group": "C2/m", "property": "band gap", "method": {"name": "HSE06, without phonons or spin–orbit coupling", "program": "dft", "known_error": "In our tests HSE06 closed several narrow gaps, of up to 0.3 eV, and an optical one of 0.75 eV. A zero can also be false where the real crystal has a lower symmetry."}, "caution": "The crystal's structure or ground state is in some doubt; see the notes after the results.", "structure": {"cell": {"a": 9.832, "b": 2.734, "c": 6.535, "beta": 106.36}, "sites": [["Ir", "4i", 0.1376, 0, 0.0147], ["Ir", "4i", 0.2052, 0, 0.6431], ["Zn", "4i", 0.476, 0, 0.6876]], "relaxed_in": "r²SCAN", "starting_structure": "a calculated one from the Alexandria database"}, "values": {"band_gap_eV": 0.0, "band_gap_with_spin_orbit_eV": null}, "ground_state": {"method": "r²SCAN", "program": "dft", "energy_above_hull_meV_per_atom": 61, "band_gap_eV": 0.0, "band_gap_with_spin_orbit_eV": 0.0, "magnetic_order": "none"}, "notes_on_the_results": {"notes": ["HSE06 with spin–orbit coupling wasn't run, since so plain a metal would have no gap with it either.", "The remaining notes are on the crystal's structure and ground state.", "Another structure of this formula, one from Alexandria in space group Cm, lies 23 meV per atom below the crystal."]}, "run_times": {"this_property": ["HSE06 single point with band energies (6 atoms, 192 k-points, bands at 10 k-points): 17 s on 16 vCPUs (AMD EPYC)."]}}